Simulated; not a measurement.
{"formula": "Bi6Ti3TeO18", "space_group": "P1", "property": "Seebeck coefficient against doping and temperature", "of": {"carriers": "holes"}, "method": {"name": "Boltzmann equation at a constant relaxation time, on r²SCAN's bands with spin–orbit coupling", "program": "The DFT code and BoltzTraP2 26.3.1", "known_error": "In our only tests with gaps over 1 eV in r²SCAN, on three oxides and TiCoSb, whose gaps reach 2.2 eV, it fell short of all 14 measured coefficients, typically by a third. Our checks add no k-points between the lines that a note describes, so a value can occasionally be off by several times what they show, above all where many bands cross near an edge, as in a supercell."}, "notes": ["Each mass is that of one parabolic band with as many holes and the same conductivity or Seebeck coefficient.", "The values without an axis are for grains of all orientations side by side. In so low a symmetry the axes are the conductivity's principal ones, which are found anew at each doping and temperature.", "While one sign of carrier conducts, the coefficient depends on how the relaxation time changes with energy, and not on its length. The second set of values has scattering in proportion to the density of states, which in doped crystals missed measurements by more, nearly always falling short, and sometimes had the wrong sign.", "Doping only moves the Fermi level in the static crystal's bands, which is crude at 10²¹ per cm³. Phonon drag and polarons are left out, and whether the crystal can be so doped or so heated isn't calculated."], "caution": "Some of these results are doubtful; see the notes after them.", "values": {"net_doping_per_cm3": [1e+18, 1e+19, 1e+20, 1e+21], "seebeck_coefficient_microvolt_per_K": {"300 K": [754, 555, 357, 155], "600 K": [793, 595, 396, 195], "900 K": [818, 620, 421, 221]}, "seebeck_coefficient_with_scattering_by_density_of_states_microvolt_per_K": {"300 K": [759, 560, 364, 178], "600 K": [828, 629, 431, 233], "900 K": [844, 645, 446, 245]}, "seebeck_coefficient_by_axis_microvolt_per_K": {"best conducting": {"300 K": [748, 549, 350, 147], "600 K": [786, 588, 390, 193], "900 K": [823, 624, 426, 230]}, "second": {"300 K": [768, 569, 371, 172], "600 K": [805, 606, 407, 199], "900 K": [811, 612, 413, 207]}, "third": {"300 K": [725, 527, 328, 127], "600 K": [773, 575, 376, 178], "900 K": [831, 633, 435, 244]}}, "conductivity_over_relaxation_time_1e18_per_ohm_m_s": {"300 K": [0.0044, 0.044, 0.44, 4.0], "600 K": [0.0033, 0.033, 0.33, 3.1], "900 K": [0.0028, 0.028, 0.28, 2.6]}, "conductivity_over_relaxation_time_by_axis_1e18_per_ohm_m_s": {"best conducting": {"300 K": [0.008, 0.08, 0.79, 7.1], "600 K": [0.0056, 0.056, 0.56, 5.1], "900 K": [0.0047, 0.047, 0.47, 4.5]}, "second": {"300 K": [0.0046, 0.046, 0.46, 4.3], "600 K": [0.004, 0.039, 0.39, 3.7], "900 K": [0.0034, 0.034, 0.33, 3.1]}, "third": {"300 K": [0.00064, 0.0064, 0.063, 0.52], "600 K": [0.00039, 0.0039, 0.038, 0.33], "900 K": [0.00032, 0.0032, 0.032, 0.3]}}, "fermi_level_below_the_valence_band_top_eV": {"300 K": [-0.17, -0.11, -0.05, 0.01], "600 K": [-0.39, -0.27, -0.15, -0.02], "900 K": [-0.62, -0.44, -0.26, -0.07]}, "conductivity_mass_in_electron_masses": {"300 K": [6.4, 6.4, 6.4, 7.1], "600 K": [8.5, 8.5, 8.6, 9.2], "900 K": [10, 10, 10, 11]}, "seebeck_mass_in_electron_masses": {"300 K": [7.5, 7.5, 7.4, 6.4], "600 K": [5.1, 5.1, 5.0, 4.6], "900 K": [4.1, 4.1, 4.1, 3.8]}, "highest_power_factor_over_relaxation_time_1e10_W_per_m_K2_s": {"300 K": 10, "600 K": 12, "900 K": 13}, "doping_at_that_power_factor_per_cm3": {"300 K": 7e+20, "600 K": 1e+21, "900 K": 1e+21}, "seebeck_coefficient_at_that_power_factor_microvolt_per_K": {"300 K": 193, "600 K": 195, "900 K": 221}, "gap_of_these_bands_eV": 2.83}, "structure": {"cell": {"a": 5.355, "b": 5.39, "c": 13.001, "alpha": 90.06, "beta": 101.88, "gamma": 90.17}, "sites": [["Bi", "1a", 0, 0, 0], ["Bi", "1a", 0.069, 0.4882, 0.2043], ["Bi", "1a", 0.2771, 0.4822, 0.6084], ["Bi", "1a", 0.4698, 0.5054, 0.0008], ["Bi", "1a", 0.6044, -0.0001, 0.2019], ["Bi", "1a", 0.7654, 0.0079, 0.6141], ["Ti", "1a", 0.1909, 0.0474, 0.4177], ["Ti", "1a", 0.3586, 0.0377, 0.7761], ["Ti", "1a", 0.8703, 0.5439, 0.7802], ["Te", "1a", 0.6909, 0.5577, 0.4242], ["O", "1a", 0.0495, 0.0741, 0.2794], ["O", "1a", 0.0679, 0.281, 0.7287], ["O", "1a", 0.1135, 0.7778, 0.7322], ["O", "1a", 0.2752, 0.2644, 0.098], ["O", "1a", 0.287, 0.7645, 0.0971], ["O", "1a", 0.3372, 0.0809, 0.5824], ["O", "1a", 0.3895, 0.3635, 0.4119], ["O", "1a", 0.3886, 0.0427, 0.9122], ["O", "1a", 0.4837, 0.8557, 0.4077], ["O", "1a", 0.5686, 0.3401, 0.7514], ["O", "1a", 0.6441, 0.84, 0.7543], ["O", "1a", 0.6802, 0.5479, 0.2782], ["O", "1a", 0.6973, 0.5858, 0.5755], ["O", "1a", 0.7744, 0.2676, 0.0978], ["O", "1a", 0.7858, 0.7655, 0.0991], ["O", "1a", 0.9228, 0.287, 0.4628], ["O", "1a", 0.9734, 0.5407, 0.9157], ["O", "1a", 0.9861, 0.7785, 0.452]], "relaxed_in": "r²SCAN", "starting_structure": "a guess, made by putting other elements into another crystal's structure, and relaxing or resizing it with learned potentials"}, "ground_state": {"method": "r²SCAN", "program": "dft", "energy_above_hull_meV_per_atom": 0, "magnetic_order": "none"}, "notes_on_the_results": {"notes": ["The holes are so heavy that they may hop rather than move in bands, which the calculation assumes.", "The bands have a gap of 2.83 eV, against a gap of 2.87 eV without spin–orbit coupling.", "The sums count the calculated bands' states within 1.2 eV of the band edges, with BoltzTraP2's limit on the Fermi function's argument (fd._FD_XMAX) set to 60. For the second set, our script finds the mean squared velocity at each energy in bins of 0.005 meV, on up to eight randomly shifted k-meshes.", "BoltzTraP2 interpolated the bands from 1,499 k-points that symmetry leaves distinct, and misses further points near the edges by about 1 meV. The crystal's lattice planes lie up to 12.7 Å apart, so each k-point near a band edge was put on a line of 16 across the zone, at right angles to those planes. As a check, the sums were repeated with lines of half as many, and with a Fourier series that is smoother from one line to the next, each time with other random shifts. That changes the given tables of Seebeck coefficients and conductivities by 1% or less, with a coefficient's size taken as at least 86 μV/K and at most 500.", "The highest power factor is sought among the dopings of 10¹⁷ to 10²¹ per cm³ that give the coefficient the carriers' own sign, and leave the Fermi level within 0.5 eV of the gap. At 600 and 900 K it is still rising at one of those limits.", "The remaining notes are on the crystal's structure and ground state.", "Without spin–orbit coupling, a wide gap in r²SCAN of an oxide of Bi is typically within about 10% of the measured edge of absorption."]}, "run_times": {"this_property": ["r²SCAN+SOC single point with band energies, 4 runs (28 atoms, 30 k-points): from 2.7 min (bands at 58 k-points) to 5.9 min (bands at 134 k-points) on 16 vCPUs (Intel Xeon), summing to 16 min.", "r²SCAN+SOC single point with band energies, 8 runs (28 atoms, 30 k-points): from 5.0 min (bands at 146 k-points) to 9.9 min (bands at 145 k-points) on 16 vCPUs (Intel Xeon), summing to 62 min.", "BoltzTraP2, band interpolation and Boltzmann transport, 3 runs (28 atoms, 46 bands): from 38 s (751 irreducible k-points) to 78 s (1,499 irreducible k-points) on 4 vCPUs (AMD EPYC), summing to 3.1 min.", "Together these used 21 vCPU-hours."]}}